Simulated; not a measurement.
{"formula": "CeVO3", "space_group": "P2_1/c", "property": "orbital make-up of the electronic states", "method": {"name": "r²SCAN+U (U = 1 eV on Ce and 1 eV on V), with Löwdin's projections of the states", "program": "dft", "known_error": "We haven't tested it with a U on an f shell, and without a U another choice of orbitals often changes a share by 10 to 60% of itself, and typically moves a centre by 0.1 eV, or by 0.3 for an early metal's d and 0.7 for a metal's p."}, "notes": ["The DFT code projects the states on free atoms' orbitals, made orthogonal by Löwdin's method, and our own script averages over energy, so counts and shares are approximate.", "A shell's centre is the mean energy of the middle 80% of its filled states, over all its element's atoms, and its marks are the means around their 10% and 90% points. Its count includes its share of the bonds, so a formally empty shell has one too.", "What a shell has below the lowest energy that is counted, as in the 2s bands of N, O and F, is left out, so its count can be short.", "Energies are from the valence-band top, and states are counted down to −12 eV. A shell may have gaps between its marks, so its centre is a mean and needn't be a level. Weight in a distant band can pull a mark far out, and the centre too.", "The U lowers the filled states of the shell that it acts on and raises the empty ones, so these figures depend on its size.", "The shares of the highest filled and the lowest empty state are means over any states that are degenerate with them. Those within 0.3 eV can differ, since a flatter band nearby can outweigh that state.", "The rest of the states lies in shells that aren't named, such as most elements' outer s, or in no orbital, as between the atoms. Most metals' empty p shells aren't projected on, so their neighbours' counts and shares take in part of that weight.", "The d shell of Ce is wide enough to take in part of the neighbours' states, so its weight in the filled states can be too high.", "These states are calculated without spin–orbit coupling, which would split Ce 4f.", "The remaining notes are on the crystal's structure and ground state.", "In our tests on oxides, the gap in r²SCAN with a U missed measured ones by 0.5 eV on average, and was about as often too wide as too narrow.", "r²SCAN+U can choose the wrong magnetic order, or give one to a crystal that really has none.", "With a U, an order of the d orbitals can distort a crystal far more than it really does."], "caution": "The crystal's structure or ground state is in some doubt; see the notes after the results.", "values": {"filled_shells": {"Ce 5d": {"electrons_per_atom": 1.2, "centre_eV": -5.18, "lower_mark_eV": -6.5, "upper_mark_eV": -3.2}, "Ce 4f": {"electrons_per_atom": 1.2, "centre_eV": -0.41, "lower_mark_eV": -3.8, "upper_mark_eV": -0.1}, "V 3d": {"electrons_per_atom": 3.1, "centre_eV": -3.05, "lower_mark_eV": -6.1, "upper_mark_eV": -0.7}, "O 2p": {"electrons_per_atom": 4.9, "centre_eV": -4.7, "lower_mark_eV": -6.3, "upper_mark_eV": -3.2}}, "shares_within_0.3_eV_of_the_valence_band_top_percent": {"Ce 4f": 97, "O 2p": 2, "V 3d": 1}, "shares_within_0.3_eV_of_the_conduction_band_bottom_percent": {"V 3d": 79, "O 2p": 12, "Ce 4f": 4, "Ce 5d": 3, "the rest": 1}, "shares_of_the_highest_filled_state_percent": {"Ce 4f": 96, "O 2p": 3}, "shares_of_the_lowest_empty_state_percent": {"V 3d": 82, "O 2p": 8, "Ce 4f": 6, "Ce 5d": 3, "the rest": 1}, "other_spins_edge_below_the_valence_band_top_eV": 0.6, "other_spins_edge_above_the_conduction_band_bottom_eV": 0.03, "top_and_bottom_have_opposite_spins": false}, "structure": {"cell": {"a": 7.709, "b": 5.515, "c": 5.655, "beta": 90.19}, "sites": [["Ce", "4e", 0.2501, 0.0102, 0.459], ["V", "2a", 0, 0, 0], ["V", "2b", 0.5, 0, 0], ["O", "4e", 0.0419, 0.2108, 0.7023], ["O", "4e", 0.25, 0.5784, 0.5181], ["O", "4e", 0.4574, 0.2016, 0.7134]], "relaxed_in": "r²SCAN+U (U = 1 eV on Ce and 1 eV on V)", "starting_structure": "a measured one from the Crystallography Open Database"}, "ground_state": {"method": "r²SCAN+U", "program": "dft", "energy_above_hull_meV_per_atom": 0, "magnetic_order": "ferrimagnetic", "kind_of_order_is_decided_in_this_method": false}, "notes_on_the_results": {"notes": ["The remaining notes are on the crystal's structure and ground state.", "The crystal's structure is within 0.1 Å of space group Pnma.", "The crystal's relaxation began in space group Pnma with 20 atoms in the primitive cell, and didn't keep that symmetry.", "One compound that might be among its lowest competing phases, Ce₁₆O₂₇ (from the Materials Project, space group P1, with 86 atoms in its primitive cell), went uncalculated, so the energy above the hull may be too low.", "Learned potentials relaxed some other structures of this formula and put them higher, and DFT didn't calculate them, so one may still be lower.", "The magnetic order is undecided, since the lowest states are too close to rank with confidence.", "The gap depends on the order: in r²SCAN+U and on the same k-points, another state, with opposed spins and no net moment, has a gap that is 0.10 eV wider.", "The electrons with a U may settle in several states, and this is the lowest that a search found in this cell."]}, "run_times": {"this_property": ["r²SCAN+U single point with density of states (20 atoms, 120 k-points, 800-point k-mesh for the density of states, spin-polarised): 5.5 min on 16 vCPUs (AMD EPYC)."]}}